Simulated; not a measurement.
{"material": "amorphous Ta₀.₉Zn₀.₁O₂.₃₅ on 4H-SiC", "family": "amorphous insulators on GaN and silicon carbide", "design": {"channel": "4H-SiC", "host": "Ta", "guest": "Zn", "share": 0.1, "nitrogen": 0}, "what": "one periodic stack of amorphous Ta₀.₉Zn₀.₁O₂.₃₅ and 4H-SiC(0001), with two interfaces", "formula": "Ta26Zn3C120H24O80Si120", "method": "Quenched from the melt with the learned potential PET-MAD, and partly relaxed in r²SCAN with the channel's inner planes held. The barriers use this stack's line-up, HSE06 edges for the channel, and dielectric-dependent PBE0 edges for the vibrating glass. The channel is two mirrored halves, whose backs are capped with hydrogen and face each other across a gap.", "check_against_measurements": {"summary": "Barriers for holes were compared with 18 photoemission values from three groups, mostly of simple oxides on GaN. A change of insulator within one group's values was 0.63 eV off, against 1.03 eV for predicting no change, but among the metal oxides alone it was hardly better than predicting no change. Barriers for electrons failed the same check (1.6 eV off, no better than no change), and oxynitrides, the interface's own dipole and the other properties are unchecked.", "properties": {"barrier for holes": {"bar": "missed, with an error in a change of 0.63 eV, where 0.5 was allowed and predicting no change gives 1.03", "least_change_taken_as_resolved": "0.65 eV"}}, "failed": {"barrier for electrons": "an error in a change of 1.63 eV, against a bar of 0.50 and 1.60 for predicting no change"}}, "known_limit": "Against 12 measured cases on GaN and SiC, ten of this method's conduction edges were within about 0.8 eV, as often high as low. MgO's was about 3 eV too low, and that of an oxide of Al and Ti 1.5 eV too high. So a change in the barrier for electrons between insulators was no better than predicting none.", "caveats": ["By our own rule, a cell is partly crystallised if its cations' strongest Bragg peak is over half a perfect crystal's. Glassy ones have 0.15 to 0.4 of it, and some lie between.", "The hybrid's gaps of these glasses can miss those of real films by about 2 eV either way. Silica's is 9.9 eV against a measured 8.9 (Afanas'ev and Stesmans, 2000), and MgO's barriers on GaN are 2.3 eV for holes and 0.1 for electrons, against a measured 1.2 and 2.8 (Supardan and colleagues, 2019)."], "quench_ps": 13.8, "partly_crystallised": false, "strongest_bragg_peak_of_the_cations": 0.277, "barriers_ev": {"electrons": 0.459, "holes": 1.896}, "r2scan_gap_at_one_k_point_ev": 2.636, "largest_force_left_ev_angstrom": 0.114, "structure_from_learned_potential": {"lattice_angstrom": [[9.228, 5.328, 0.0], [-9.228, 5.328, 0.0], [0.0, 0.0, 44.985]], "sites_fractional": [["Si", 0.9968, 0.4971, 0.6075], ["Si", 0.1675, 0.8347, 0.6087], ["Si", 0.997, 0.0012, 0.6097], ["Si", 0.1665, 0.3321, 0.6082], ["Si", 0.3283, 0.6613, 0.6083], ["Si", 0.3305, 0.1603, 0.61], ["Si", 0.5018, 0.5001, 0.6082], ["Si", 0.6693, 0.8336, 0.6112], ["Si", 0.4986, 0.9974, 0.6077], ["Si", 0.6684, 0.334, 0.6094], ["Si", 0.8362, 0.6733, 0.6114], ["Si", 0.832, 0.1707, 0.6104], ["C", 0.1647, 0.6662, 0.595], ["C", 0.3328, 0.9986, 0.5942], ["C", 0.1663, 0.1652, 0.5957], ["C", 0.3338, 0.4986, 0.5945], ["C", 0.4994, 0.829, 0.5962], ["C", 0.4984, 0.3305, 0.5965], ["C", 0.668, 0.6674, 0.5958], ["C", 0.8312, 0.0021, 0.596], ["C", 0.6655, 0.1664, 0.595], ["C", 0.8326, 0.5035, 0.5954], ["C", 0.0013, 0.8361, 0.5956], ["C", 0.0001, 0.3322, 0.5947], ["Si", 0.1663, 0.6668, 0.553], ["Si", 0.3329, 0.0, 0.5529], ["Si", 0.1664, 0.166, 0.5535], ["Si", 0.3335, 0.4999, 0.5529], ["Si", 0.5004, 0.8323, 0.5536], ["Si", 0.4996, 0.3325, 0.5537], ["Si", 0.6673, 0.6671, 0.5537], ["Si", 0.8327, 0.0005, 0.5538], ["Si", 0.6667, 0.1667, 0.5533], ["Si", 0.833, 0.5012, 0.5535], ["Si", 0.0, 0.8337, 0.5536], ["Si", 0.9997, 0.3326, 0.553], ["C", 0.1667, 0.5, 0.5393], ["C", 0.3333, 0.8333, 0.5393], ["C", 0.1667, 1.0, 0.5393], ["C", 0.3333, 0.3333, 0.5393], ["C", 0.5, 0.6667, 0.5393], ["C", 0.5, 0.1667, 0.5393], ["C", 0.6667, 0.5, 0.5393], ["C", 0.8333, 0.8333, 0.5393], ["C", 0.6667, 1.0, 0.5393], ["C", 0.8333, 0.3333, 0.5393], ["C", 0.0, 0.6667, 0.5393], ["C", 0.0, 0.1667, 0.5393], ["Si", 0.1667, 0.5, 0.4972], ["Si", 0.3333, 0.8333, 0.4972], ["Si", 0.1667, 1.0, 0.4972], ["Si", 0.3333, 0.3333, 0.4972], ["Si", 0.5, 0.6667, 0.4972], ["Si", 0.5, 0.1667, 0.4972], ["Si", 0.6667, 0.5, 0.4972], ["Si", 0.8333, 0.8333, 0.4972], ["Si", 0.6667, 1.0, 0.4972], ["Si", 0.8333, 0.3333, 0.4972], ["Si", 0.0, 0.6667, 0.4972], ["Si", 0.0, 0.1667, 0.4972], ["C", 0.1667, 0.6667, 0.4832], ["C", 0.3333, 0.0, 0.4832], ["C", 0.1667, 0.1667, 0.4832], ["C", 0.3333, 0.5, 0.4832], ["C", 0.5, 0.8333, 0.4832], ["C", 0.5, 0.3333, 0.4832], ["C", 0.6667, 0.6667, 0.4832], ["C", 0.8333, 0.0, 0.4832], ["C", 0.6667, 0.1667, 0.4832], ["C", 0.8333, 0.5, 0.4832], ["C", 0.0, 0.8333, 0.4832], ["C", 0.0, 0.3333, 0.4832], ["Si", 0.1667, 0.6667, 0.4413], ["Si", 0.3333, 0.0, 0.4413], ["Si", 0.1667, 0.1667, 0.4413], ["Si", 0.3333, 0.5, 0.4413], ["Si", 0.5, 0.8333, 0.4413], ["Si", 0.5, 0.3333, 0.4413], ["Si", 0.6667, 0.6667, 0.4413], ["Si", 0.8333, 0.0, 0.4413], ["Si", 0.6667, 0.1667, 0.4413], ["Si", 0.8333, 0.5, 0.4413], ["Si", 0.0, 0.8333, 0.4413], ["Si", 0.0, 0.3333, 0.4413], ["C", 1.0, 0.5, 0.4274], ["C", 0.1667, 0.8333, 0.4274], ["C", 0.0, 0.0, 0.4274], ["C", 0.1667, 0.3333, 0.4274], ["C", 0.3333, 0.6667, 0.4274], ["C", 0.3333, 0.1667, 0.4274], ["C", 0.5, 0.5, 0.4274], ["C", 0.6667, 0.8333, 0.4274], ["C", 0.5, 1.0, 0.4274], ["C", 0.6667, 0.3333, 0.4274], ["C", 0.8333, 0.6667, 0.4274], ["C", 0.8333, 0.1667, 0.4274], ["Si", 1.0, 0.5, 0.3853], ["Si", 0.1667, 0.8333, 0.3853], ["Si", 0.0, 0.0, 0.3853], ["Si", 0.1667, 0.3333, 0.3853], ["Si", 0.3333, 0.6667, 0.3853], ["Si", 0.3333, 0.1667, 0.3853], ["Si", 0.5, 0.5, 0.3853], ["Si", 0.6667, 0.8333, 0.3853], ["Si", 0.5, 1.0, 0.3853], ["Si", 0.6667, 0.3333, 0.3853], ["Si", 0.8333, 0.6667, 0.3853], ["Si", 0.8333, 0.1667, 0.3853], ["C", 0.1667, 0.6667, 0.3713], ["C", 0.3333, 0.0, 0.3713], ["C", 0.1667, 0.1667, 0.3713], ["C", 0.3333, 0.5, 0.3713], ["C", 0.5, 0.8333, 0.3713], ["C", 0.5, 0.3333, 0.3713], ["C", 0.6667, 0.6667, 0.3713], ["C", 0.8333, 0.0, 0.3713], ["C", 0.6667, 0.1667, 0.3713], ["C", 0.8333, 0.5, 0.3713], ["C", 0.0, 0.8333, 0.3713], ["C", 0.0, 0.3333, 0.3713], ["H", 0.1667, 0.6667, 0.3475], ["H", 0.3333, 0.0, 0.3475], ["H", 0.1667, 0.1667, 0.3475], ["H", 0.3333, 0.5, 0.3475], ["H", 0.5, 0.8333, 0.3475], ["H", 0.5, 0.3333, 0.3475], ["H", 0.6667, 0.6667, 0.3475], ["H", 0.8333, 0.0, 0.3475], ["H", 0.6667, 0.1667, 0.3475], ["H", 0.8333, 0.5, 0.3475], ["H", 0.0, 0.8333, 0.3475], ["H", 0.0, 0.3333, 0.3475], ["Si", 0.0028, 0.5058, 0.0007], ["Si", 0.169, 0.8367, 0.9998], ["Si", 0.9965, 0.0089, 0.9961], ["Si", 0.1704, 0.341, 0.0001], ["Si", 0.3342, 0.6709, 0.0016], ["Si", 0.3347, 0.1675, 0.9995], ["Si", 0.495, 0.501, 0.9989], ["Si", 0.6645, 0.8335, 0.0021], ["Si", 0.5009, 0.001, 0.0004], ["Si", 0.6726, 0.3412, 0.999], ["Si", 0.837, 0.671, 0.0005], ["Si", 0.8341, 0.1707, 0.9996], ["C", 0.1675, 0.6706, 0.0148], ["C", 0.335, 0.0022, 0.0141], ["C", 0.1669, 0.1698, 0.0122], ["C", 0.3344, 0.5048, 0.015], ["C", 0.4999, 0.8364, 0.0153], ["C", 0.5017, 0.3365, 0.0125], ["C", 0.666, 0.666, 0.0135], ["C", 0.8326, 0.0032, 0.0136], ["C", 0.6671, 0.1706, 0.0129], ["C", 0.8361, 0.504, 0.0147], ["C", 0.0026, 0.8424, 0.0121], ["C", 0.0008, 0.3367, 0.0136], ["Si", 0.1666, 0.6673, 0.0563], ["Si", 0.3335, 0.0002, 0.0559], ["Si", 0.1663, 0.1666, 0.0551], ["Si", 0.3336, 0.5007, 0.0563], ["Si", 0.4998, 0.8339, 0.0566], ["Si", 0.5004, 0.334, 0.0553], ["Si", 0.6662, 0.6658, 0.0558], ["Si", 0.8339, 0.0008, 0.0557], ["Si", 0.6667, 0.1675, 0.0555], ["Si", 0.8337, 0.5005, 0.0562], ["Si", 0.0007, 0.8358, 0.0551], ["Si", 0.0001, 0.3339, 0.0558], ["C", 0.1667, 0.5, 0.0698], ["C", 0.3333, 0.8333, 0.0698], ["C", 0.1667, 1.0, 0.0698], ["C", 0.3333, 0.3333, 0.0698], ["C", 0.5, 0.6667, 0.0698], ["C", 0.5, 0.1667, 0.0698], ["C", 0.6667, 0.5, 0.0698], ["C", 0.8333, 0.8333, 0.0698], ["C", 0.6667, 1.0, 0.0698], ["C", 0.8333, 0.3333, 0.0698], ["C", 0.0, 0.6667, 0.0698], ["C", 0.0, 0.1667, 0.0698], ["Si", 0.1667, 0.5, 0.1119], ["Si", 0.3333, 0.8333, 0.1119], ["Si", 0.1667, 1.0, 0.1119], ["Si", 0.3333, 0.3333, 0.1119], ["Si", 0.5, 0.6667, 0.1119], ["Si", 0.5, 0.1667, 0.1119], ["Si", 0.6667, 0.5, 0.1119], ["Si", 0.8333, 0.8333, 0.1119], ["Si", 0.6667, 1.0, 0.1119], ["Si", 0.8333, 0.3333, 0.1119], ["Si", 0.0, 0.6667, 0.1119], ["Si", 0.0, 0.1667, 0.1119], ["C", 0.1667, 0.6667, 0.126], ["C", 0.3333, 0.0, 0.126], ["C", 0.1667, 0.1667, 0.126], ["C", 0.3333, 0.5, 0.126], ["C", 0.5, 0.8333, 0.126], ["C", 0.5, 0.3333, 0.126], ["C", 0.6667, 0.6667, 0.126], ["C", 0.8333, 0.0, 0.126], ["C", 0.6667, 0.1667, 0.126], ["C", 0.8333, 0.5, 0.126], ["C", 0.0, 0.8333, 0.126], ["C", 0.0, 0.3333, 0.126], ["Si", 0.1667, 0.6667, 0.1679], ["Si", 0.3333, 0.0, 0.1679], ["Si", 0.1667, 0.1667, 0.1679], ["Si", 0.3333, 0.5, 0.1679], ["Si", 0.5, 0.8333, 0.1679], ["Si", 0.5, 0.3333, 0.1679], ["Si", 0.6667, 0.6667, 0.1679], ["Si", 0.8333, 0.0, 0.1679], ["Si", 0.6667, 0.1667, 0.1679], ["Si", 0.8333, 0.5, 0.1679], ["Si", 0.0, 0.8333, 0.1679], ["Si", 0.0, 0.3333, 0.1679], ["C", 1.0, 0.5, 0.1818], ["C", 0.1667, 0.8333, 0.1818], ["C", 0.0, 0.0, 0.1818], ["C", 0.1667, 0.3333, 0.1818], ["C", 0.3333, 0.6667, 0.1818], ["C", 0.3333, 0.1667, 0.1818], ["C", 0.5, 0.5, 0.1818], ["C", 0.6667, 0.8333, 0.1818], ["C", 0.5, 1.0, 0.1818], ["C", 0.6667, 0.3333, 0.1818], ["C", 0.8333, 0.6667, 0.1818], ["C", 0.8333, 0.1667, 0.1818], ["Si", 1.0, 0.5, 0.2239], ["Si", 0.1667, 0.8333, 0.2239], ["Si", 0.0, 0.0, 0.2239], ["Si", 0.1667, 0.3333, 0.2239], ["Si", 0.3333, 0.6667, 0.2239], ["Si", 0.3333, 0.1667, 0.2239], ["Si", 0.5, 0.5, 0.2239], ["Si", 0.6667, 0.8333, 0.2239], ["Si", 0.5, 1.0, 0.2239], ["Si", 0.6667, 0.3333, 0.2239], ["Si", 0.8333, 0.6667, 0.2239], ["Si", 0.8333, 0.1667, 0.2239], ["C", 0.1667, 0.6667, 0.2379], ["C", 0.3333, 0.0, 0.2379], ["C", 0.1667, 0.1667, 0.2379], ["C", 0.3333, 0.5, 0.2379], ["C", 0.5, 0.8333, 0.2379], ["C", 0.5, 0.3333, 0.2379], ["C", 0.6667, 0.6667, 0.2379], ["C", 0.8333, 0.0, 0.2379], ["C", 0.6667, 0.1667, 0.2379], ["C", 0.8333, 0.5, 0.2379], ["C", 0.0, 0.8333, 0.2379], ["C", 0.0, 0.3333, 0.2379], ["H", 0.1667, 0.6667, 0.2617], ["H", 0.3333, 0.0, 0.2617], ["H", 0.1667, 0.1667, 0.2617], ["H", 0.3333, 0.5, 0.2617], ["H", 0.5, 0.8333, 0.2617], ["H", 0.5, 0.3333, 0.2617], ["H", 0.6667, 0.6667, 0.2617], ["H", 0.8333, 0.0, 0.2617], ["H", 0.6667, 0.1667, 0.2617], ["H", 0.8333, 0.5, 0.2617], ["H", 0.0, 0.8333, 0.2617], ["H", 0.0, 0.3333, 0.2617], ["O", 0.1844, 0.8325, 0.9634], ["O", 0.4718, 0.6595, 0.9178], ["O", 0.7334, 0.7414, 0.8018], ["Ta", 0.8374, 0.1239, 0.8119], ["Zn", 0.1619, 0.1451, 0.6728], ["Zn", 0.1468, 0.6607, 0.6684], ["O", 0.3088, 0.7808, 0.7652], ["O", 0.8481, 0.2362, 0.704], ["Ta", 0.291, 0.3529, 0.7434], ["Ta", 0.3974, 0.7334, 0.733], ["O", 0.1379, 0.1653, 0.7418], ["O", 0.7717, 0.9487, 0.7037], ["O", 0.1324, 0.2475, 0.9157], ["O", 0.7891, 0.0577, 0.7676], ["O", 0.4943, 0.5012, 0.6455], ["O", 0.5205, 0.2984, 0.8544], ["O", 0.7608, 0.4209, 0.8936], ["O", 0.3022, 0.6304, 0.6449], ["O", 0.3565, 0.1118, 0.8161], ["Ta", 0.7367, 0.7448, 0.7627], ["Ta", 0.5839, 0.4455, 0.8837], ["O", 0.024, 0.9644, 0.6973], ["O", 0.9883, 0.534, 0.6942], ["Ta", 0.8082, 0.4593, 0.7882], ["Ta", 0.1105, 0.9612, 0.7362], ["Ta", 0.352, 0.9808, 0.6731], ["O", 0.6998, 0.3643, 0.9627], ["O", 0.3355, 0.679, 0.9649], ["O", 0.0541, 0.7664, 0.73], ["O", 0.0424, 0.5493, 0.8655], ["O", 0.7532, 0.9641, 0.8346], ["O", 0.3484, 0.841, 0.9191], ["Ta", 0.5724, 0.2128, 0.8228], ["Ta", 0.9007, 0.1164, 0.9287], ["Ta", 0.0161, 0.6727, 0.8376], ["O", 0.8331, 0.1998, 0.646], ["O", 0.2154, 0.8053, 0.8249], ["O", 0.687, 0.3419, 0.6453], ["Ta", 0.3461, 0.496, 0.6683], ["Ta", 0.3224, 0.4579, 0.932], ["O", 0.4969, 0.9888, 0.9633], ["O", 0.0006, 0.651, 0.9169], ["O", 0.5532, 0.7205, 0.7513], ["O", 0.1818, 0.8371, 0.6455], ["O", 0.2823, 0.0699, 0.7032], ["O", 0.2708, 0.5169, 0.7436], ["O", 0.9525, 0.7892, 0.8521], ["O", 0.8409, 0.1767, 0.9632], ["O", 0.1962, 0.5293, 0.9179], ["Ta", 0.8715, 0.5726, 0.7214], ["O", 0.9006, 0.4611, 0.7517], ["O", 0.643, 0.1916, 0.7447], ["O", 0.2698, 0.342, 0.6966], ["O", 0.977, 0.0289, 0.96], ["O", 0.1425, 0.9674, 0.7848], ["O", 0.846, 0.6653, 0.9647], ["Ta", 0.489, 0.1889, 0.7268], ["O", 0.7008, 0.9772, 0.918], ["O", 0.9008, 0.2619, 0.9031], ["O", 0.1794, 0.163, 0.8491], ["O", 0.6884, 0.8357, 0.6473], ["O", 0.0079, 0.1197, 0.8014], ["O", 0.6024, 0.363, 0.7955], ["O", 0.7917, 0.6973, 0.7049], ["Ta", 0.193, 0.1455, 0.8067], ["O", 0.3415, 0.1523, 0.9633], ["O", 0.4667, 0.3533, 0.7348], ["O", 0.1827, 0.3605, 0.9644], ["Zn", 0.7687, 0.7918, 0.8443], ["O", 0.6939, 0.1929, 0.8519], ["O", 0.2994, 0.3214, 0.7865], ["O", 0.3432, 0.0443, 0.7527], ["O", 0.6689, 0.5572, 0.9213], ["O", 0.9412, 0.0042, 0.8954], ["Ta", 0.1627, 0.6687, 0.9358], ["O", 0.5321, 0.1288, 0.69], ["O", 0.7478, 0.5722, 0.7575], ["O", 0.5367, 0.9294, 0.7269], ["O", 0.3025, 0.8107, 0.6959], ["O", 0.2163, 0.0116, 0.9063], ["O", 0.9598, 0.2767, 0.8398], ["O", 0.6356, 0.6043, 0.862], ["Ta", 0.3162, 0.9241, 0.7922], ["O", 0.9895, 0.005, 0.6461], ["O", 0.1802, 0.3361, 0.6448], ["O", 0.8316, 0.4703, 0.8335], ["O", 0.464, 0.4902, 0.9631], ["Ta", 0.1357, 0.1139, 0.8895], ["O", 0.4232, 0.6413, 0.6964], ["O", 0.6418, 0.8231, 0.9663], ["Ta", 0.8079, 0.5216, 0.935], ["Ta", 0.8785, 0.352, 0.8679], ["O", 0.3922, 0.3786, 0.9018], ["O", 0.4809, 0.9832, 0.6434], ["Ta", 0.8319, 0.3496, 0.6726], ["O", 0.9173, 0.8964, 0.7519], ["O", 0.8463, 0.7041, 0.647], ["O", 0.7218, 0.4042, 0.7014], ["O", 0.9907, 0.4886, 0.6438], ["O", 0.0129, 0.5255, 0.9641], ["O", 0.5114, 0.0179, 0.8038], ["O", 0.3172, 0.1328, 0.6464], ["Ta", 0.3709, 0.0385, 0.9337], ["Ta", 0.5276, 0.8341, 0.9356], ["O", 0.7689, 0.262, 0.798], ["Ta", 0.8363, 0.8484, 0.6766], ["Ta", 0.7352, 0.0729, 0.7293], ["O", 0.5124, 0.1695, 0.913], ["O", 0.9692, 0.6507, 0.7961]]}, "structure_after_r2scan": {"lattice_angstrom": [[9.228, 5.328, 0.0], [-9.228, 5.328, 0.0], [0.0, 0.0, 44.985]], "sites_fractional": [["Si", 0.996, 0.4944, 0.6073], ["Si", 0.1666, 0.8314, 0.6087], ["Si", 0.9962, 0.998, 0.6099], ["Si", 0.1648, 0.3294, 0.608], ["Si", 0.328, 0.6586, 0.6083], ["Si", 0.3297, 0.1571, 0.6103], ["Si", 0.501, 0.497, 0.6082], ["Si", 0.6688, 0.8307, 0.6112], ["Si", 0.4982, 0.995, 0.6077], ["Si", 0.6679, 0.3308, 0.6093], ["Si", 0.8348, 0.6691, 0.611], ["Si", 0.8315, 0.1674, 0.6098], ["C", 0.1641, 0.6635, 0.5951], ["C", 0.3322, 0.9961, 0.5943], ["C", 0.1654, 0.1625, 0.5959], ["C", 0.3333, 0.4961, 0.5945], ["C", 0.4991, 0.8269, 0.5964], ["C", 0.4979, 0.3279, 0.5967], ["C", 0.667, 0.6646, 0.5959], ["C", 0.831, 0.9993, 0.5961], ["C", 0.6646, 0.1635, 0.5949], ["C", 0.8318, 0.5005, 0.5954], ["C", 0.0005, 0.8333, 0.5958], ["C", 0.9993, 0.3301, 0.5944], ["Si", 0.1662, 0.6663, 0.553], ["Si", 0.3328, 0.9996, 0.5529], ["Si", 0.1663, 0.1654, 0.5535], ["Si", 0.3335, 0.4995, 0.5528], ["Si", 0.5003, 0.8318, 0.5537], ["Si", 0.4995, 0.3319, 0.5537], ["Si", 0.6671, 0.6665, 0.5537], ["Si", 0.8326, 0.9999, 0.5538], ["Si", 0.6665, 0.1662, 0.5532], ["Si", 0.8328, 0.5007, 0.5535], ["Si", 1.0, 0.8333, 0.5536], ["Si", 0.9996, 0.3323, 0.5529], ["C", 0.1667, 0.5, 0.5393], ["C", 0.3333, 0.8333, 0.5393], ["C", 0.1667, 1.0, 0.5393], ["C", 0.3333, 0.3333, 0.5393], ["C", 0.5, 0.6667, 0.5393], ["C", 0.5, 0.1667, 0.5393], ["C", 0.6667, 0.5, 0.5393], ["C", 0.8333, 0.8333, 0.5393], ["C", 0.6667, 1.0, 0.5393], ["C", 0.8333, 0.3333, 0.5393], ["C", 0.0, 0.6667, 0.5393], ["C", 0.0, 0.1667, 0.5393], ["Si", 0.1667, 0.5, 0.4972], ["Si", 0.3333, 0.8333, 0.4972], ["Si", 0.1667, 1.0, 0.4972], ["Si", 0.3333, 0.3333, 0.4972], ["Si", 0.5, 0.6667, 0.4972], ["Si", 0.5, 0.1667, 0.4972], ["Si", 0.6667, 0.5, 0.4972], ["Si", 0.8333, 0.8333, 0.4972], ["Si", 0.6667, 1.0, 0.4972], ["Si", 0.8333, 0.3333, 0.4972], ["Si", 0.0, 0.6667, 0.4972], ["Si", 0.0, 0.1667, 0.4972], ["C", 0.1667, 0.6667, 0.4832], ["C", 0.3333, 0.0, 0.4832], ["C", 0.1667, 0.1667, 0.4832], ["C", 0.3333, 0.5, 0.4832], ["C", 0.5, 0.8333, 0.4832], ["C", 0.5, 0.3333, 0.4832], ["C", 0.6667, 0.6667, 0.4832], ["C", 0.8333, 0.0, 0.4832], ["C", 0.6667, 0.1667, 0.4832], ["C", 0.8333, 0.5, 0.4832], ["C", 0.0, 0.8333, 0.4832], ["C", 0.0, 0.3333, 0.4832], ["Si", 0.1667, 0.6667, 0.4413], ["Si", 0.3333, 0.0, 0.4413], ["Si", 0.1667, 0.1667, 0.4413], ["Si", 0.3333, 0.5, 0.4413], ["Si", 0.5, 0.8333, 0.4413], ["Si", 0.5, 0.3333, 0.4413], ["Si", 0.6667, 0.6667, 0.4413], ["Si", 0.8333, 0.0, 0.4413], ["Si", 0.6667, 0.1667, 0.4413], ["Si", 0.8333, 0.5, 0.4413], ["Si", 0.0, 0.8333, 0.4413], ["Si", 0.0, 0.3333, 0.4413], ["C", 1.0, 0.5, 0.4274], ["C", 0.1667, 0.8333, 0.4274], ["C", 0.0, 0.0, 0.4274], ["C", 0.1667, 0.3333, 0.4274], ["C", 0.3333, 0.6667, 0.4274], ["C", 0.3333, 0.1667, 0.4274], ["C", 0.5, 0.5, 0.4274], ["C", 0.6667, 0.8333, 0.4274], ["C", 0.5, 1.0, 0.4274], ["C", 0.6667, 0.3333, 0.4274], ["C", 0.8333, 0.6667, 0.4274], ["C", 0.8333, 0.1667, 0.4274], ["Si", 1.0, 0.5, 0.3853], ["Si", 0.1667, 0.8333, 0.3853], ["Si", 0.0, 0.0, 0.3853], ["Si", 0.1667, 0.3333, 0.3853], ["Si", 0.3333, 0.6667, 0.3853], ["Si", 0.3333, 0.1667, 0.3853], ["Si", 0.5, 0.5, 0.3853], ["Si", 0.6667, 0.8333, 0.3853], ["Si", 0.5, 1.0, 0.3853], ["Si", 0.6667, 0.3333, 0.3853], ["Si", 0.8333, 0.6667, 0.3853], ["Si", 0.8333, 0.1667, 0.3853], ["C", 0.1667, 0.6667, 0.3713], ["C", 0.3333, 0.0, 0.3713], ["C", 0.1667, 0.1667, 0.3713], ["C", 0.3333, 0.5, 0.3713], ["C", 0.5, 0.8333, 0.3713], ["C", 0.5, 0.3333, 0.3713], ["C", 0.6667, 0.6667, 0.3713], ["C", 0.8333, 0.0, 0.3713], ["C", 0.6667, 0.1667, 0.3713], ["C", 0.8333, 0.5, 0.3713], ["C", 0.0, 0.8333, 0.3713], ["C", 0.0, 0.3333, 0.3713], ["H", 0.1667, 0.6667, 0.3475], ["H", 0.3333, 0.0, 0.3475], ["H", 0.1667, 0.1667, 0.3475], ["H", 0.3333, 0.5, 0.3475], ["H", 0.5, 0.8333, 0.3475], ["H", 0.5, 0.3333, 0.3475], ["H", 0.6667, 0.6667, 0.3475], ["H", 0.8333, 0.0, 0.3475], ["H", 0.6667, 0.1667, 0.3475], ["H", 0.8333, 0.5, 0.3475], ["H", 0.0, 0.8333, 0.3475], ["H", 0.0, 0.3333, 0.3475], ["Si", 0.0027, 0.5051, 0.0008], ["Si", 0.1691, 0.8361, 0.9998], ["Si", 0.9959, 0.0062, 0.9965], ["Si", 0.1693, 0.3411, 0.001], ["Si", 0.3344, 0.6705, 0.0016], ["Si", 0.3344, 0.1661, 0.9998], ["Si", 0.4932, 0.4984, 0.9991], ["Si", 0.6635, 0.832, 0.002], ["Si", 0.5015, 0.0006, 0.0003], ["Si", 0.6729, 0.3395, 0.9994], ["Si", 0.8351, 0.6691, 0.0002], ["Si", 0.8344, 0.1691, 0.9996], ["C", 0.1677, 0.6699, 0.0147], ["C", 0.3349, 0.0011, 0.0142], ["C", 0.1668, 0.1692, 0.0122], ["C", 0.3345, 0.5046, 0.0153], ["C", 0.4999, 0.8359, 0.0153], ["C", 0.5017, 0.335, 0.0126], ["C", 0.6651, 0.6646, 0.0133], ["C", 0.8319, 0.0013, 0.0136], ["C", 0.6677, 0.1696, 0.0129], ["C", 0.836, 0.5037, 0.0146], ["C", 0.0016, 0.84, 0.0119], ["C", 0.9995, 0.3358, 0.0138], ["Si", 0.1667, 0.6671, 0.0563], ["Si", 0.3336, 0.9998, 0.056], ["Si", 0.1662, 0.1664, 0.0552], ["Si", 0.3338, 0.5009, 0.0564], ["Si", 0.4996, 0.8338, 0.0566], ["Si", 0.5005, 0.3338, 0.0553], ["Si", 0.6659, 0.6654, 0.0557], ["Si", 0.8335, 0.0004, 0.0557], ["Si", 0.6668, 0.1671, 0.0555], ["Si", 0.8337, 0.5005, 0.0561], ["Si", 0.0004, 0.8352, 0.0551], ["Si", 0.9996, 0.3337, 0.0559], ["C", 0.1667, 0.5, 0.0698], ["C", 0.3333, 0.8333, 0.0698], ["C", 0.1667, 1.0, 0.0698], ["C", 0.3333, 0.3333, 0.0698], ["C", 0.5, 0.6667, 0.0698], ["C", 0.5, 0.1667, 0.0698], ["C", 0.6667, 0.5, 0.0698], ["C", 0.8333, 0.8333, 0.0698], ["C", 0.6667, 1.0, 0.0698], ["C", 0.8333, 0.3333, 0.0698], ["C", 0.0, 0.6667, 0.0698], ["C", 0.0, 0.1667, 0.0698], ["Si", 0.1667, 0.5, 0.1119], ["Si", 0.3333, 0.8333, 0.1119], ["Si", 0.1667, 1.0, 0.1119], ["Si", 0.3333, 0.3333, 0.1119], ["Si", 0.5, 0.6667, 0.1119], ["Si", 0.5, 0.1667, 0.1119], ["Si", 0.6667, 0.5, 0.1119], ["Si", 0.8333, 0.8333, 0.1119], ["Si", 0.6667, 1.0, 0.1119], ["Si", 0.8333, 0.3333, 0.1119], ["Si", 0.0, 0.6667, 0.1119], ["Si", 0.0, 0.1667, 0.1119], ["C", 0.1667, 0.6667, 0.126], ["C", 0.3333, 0.0, 0.126], ["C", 0.1667, 0.1667, 0.126], ["C", 0.3333, 0.5, 0.126], ["C", 0.5, 0.8333, 0.126], ["C", 0.5, 0.3333, 0.126], ["C", 0.6667, 0.6667, 0.126], ["C", 0.8333, 0.0, 0.126], ["C", 0.6667, 0.1667, 0.126], ["C", 0.8333, 0.5, 0.126], ["C", 0.0, 0.8333, 0.126], ["C", 0.0, 0.3333, 0.126], ["Si", 0.1667, 0.6667, 0.1679], ["Si", 0.3333, 0.0, 0.1679], ["Si", 0.1667, 0.1667, 0.1679], ["Si", 0.3333, 0.5, 0.1679], ["Si", 0.5, 0.8333, 0.1679], ["Si", 0.5, 0.3333, 0.1679], ["Si", 0.6667, 0.6667, 0.1679], ["Si", 0.8333, 0.0, 0.1679], ["Si", 0.6667, 0.1667, 0.1679], ["Si", 0.8333, 0.5, 0.1679], ["Si", 0.0, 0.8333, 0.1679], ["Si", 0.0, 0.3333, 0.1679], ["C", 1.0, 0.5, 0.1818], ["C", 0.1667, 0.8333, 0.1818], ["C", 0.0, 0.0, 0.1818], ["C", 0.1667, 0.3333, 0.1818], ["C", 0.3333, 0.6667, 0.1818], ["C", 0.3333, 0.1667, 0.1818], ["C", 0.5, 0.5, 0.1818], ["C", 0.6667, 0.8333, 0.1818], ["C", 0.5, 1.0, 0.1818], ["C", 0.6667, 0.3333, 0.1818], ["C", 0.8333, 0.6667, 0.1818], ["C", 0.8333, 0.1667, 0.1818], ["Si", 1.0, 0.5, 0.2239], ["Si", 0.1667, 0.8333, 0.2239], ["Si", 0.0, 0.0, 0.2239], ["Si", 0.1667, 0.3333, 0.2239], ["Si", 0.3333, 0.6667, 0.2239], ["Si", 0.3333, 0.1667, 0.2239], ["Si", 0.5, 0.5, 0.2239], ["Si", 0.6667, 0.8333, 0.2239], ["Si", 0.5, 1.0, 0.2239], ["Si", 0.6667, 0.3333, 0.2239], ["Si", 0.8333, 0.6667, 0.2239], ["Si", 0.8333, 0.1667, 0.2239], ["C", 0.1667, 0.6667, 0.2379], ["C", 0.3333, 0.0, 0.2379], ["C", 0.1667, 0.1667, 0.2379], ["C", 0.3333, 0.5, 0.2379], ["C", 0.5, 0.8333, 0.2379], ["C", 0.5, 0.3333, 0.2379], ["C", 0.6667, 0.6667, 0.2379], ["C", 0.8333, 0.0, 0.2379], ["C", 0.6667, 0.1667, 0.2379], ["C", 0.8333, 0.5, 0.2379], ["C", 0.0, 0.8333, 0.2379], ["C", 0.0, 0.3333, 0.2379], ["H", 0.1667, 0.6667, 0.2617], ["H", 0.3333, 0.0, 0.2617], ["H", 0.1667, 0.1667, 0.2617], ["H", 0.3333, 0.5, 0.2617], ["H", 0.5, 0.8333, 0.2617], ["H", 0.5, 0.3333, 0.2617], ["H", 0.6667, 0.6667, 0.2617], ["H", 0.8333, 0.0, 0.2617], ["H", 0.6667, 0.1667, 0.2617], ["H", 0.8333, 0.5, 0.2617], ["H", 0.0, 0.8333, 0.2617], ["H", 0.0, 0.3333, 0.2617], ["O", 0.1857, 0.8333, 0.9633], ["O", 0.4688, 0.6501, 0.9179], ["O", 0.717, 0.7173, 0.7999], ["Ta", 0.8334, 0.1028, 0.8116], ["Zn", 0.1593, 0.1329, 0.6735], ["Zn", 0.1472, 0.6536, 0.6684], ["O", 0.3033, 0.7636, 0.7658], ["O", 0.8428, 0.2234, 0.7035], ["Ta", 0.2861, 0.3391, 0.7426], ["Ta", 0.3915, 0.72, 0.7328], ["O", 0.1326, 0.1513, 0.7419], ["O", 0.7663, 0.9337, 0.7038], ["O", 0.1287, 0.2512, 0.9193], ["O", 0.7882, 0.0459, 0.767], ["O", 0.4933, 0.4956, 0.6455], ["O", 0.5099, 0.2776, 0.8549], ["O", 0.7597, 0.414, 0.8936], ["O", 0.3017, 0.6253, 0.6449], ["O", 0.3511, 0.094, 0.8164], ["Ta", 0.7303, 0.7241, 0.7608], ["Ta", 0.5738, 0.4207, 0.8847], ["O", 0.0204, 0.9506, 0.6977], ["O", 0.992, 0.5223, 0.6948], ["Ta", 0.7997, 0.4367, 0.7876], ["Ta", 0.1062, 0.9475, 0.737], ["Ta", 0.3501, 0.9727, 0.6729], ["O", 0.7026, 0.3597, 0.9632], ["O", 0.3363, 0.6794, 0.9647], ["O", 0.0545, 0.7542, 0.7307], ["O", 0.0342, 0.5303, 0.8654], ["O", 0.7464, 0.941, 0.8336], ["O", 0.3507, 0.8425, 0.919], ["Ta", 0.5664, 0.1923, 0.8236], ["Ta", 0.9032, 0.1071, 0.9289], ["Ta", 0.0035, 0.6516, 0.8374], ["O", 0.8334, 0.1931, 0.6456], ["O", 0.2033, 0.7851, 0.8251], ["O", 0.6862, 0.335, 0.6453], ["Ta", 0.3407, 0.4847, 0.6674], ["Ta", 0.3123, 0.4503, 0.9328], ["O", 0.4993, 0.9893, 0.9631], ["O", 0.9976, 0.6488, 0.9167], ["O", 0.548, 0.7032, 0.7496], ["O", 0.1801, 0.8313, 0.6457], ["O", 0.2786, 0.0563, 0.7038], ["O", 0.2651, 0.5024, 0.7439], ["O", 0.932, 0.7604, 0.8519], ["O", 0.8428, 0.1718, 0.9631], ["O", 0.1946, 0.5298, 0.9182], ["Ta", 0.8731, 0.56, 0.7217], ["O", 0.9007, 0.446, 0.7519], ["O", 0.6422, 0.1826, 0.7455], ["O", 0.2647, 0.3295, 0.6963], ["O", 0.9759, 0.0206, 0.9603], ["O", 0.1387, 0.9532, 0.7853], ["O", 0.8406, 0.6609, 0.9641], ["Ta", 0.4836, 0.1727, 0.728], ["O", 0.7024, 0.9651, 0.9176], ["O", 0.8944, 0.2504, 0.9035], ["O", 0.1871, 0.1667, 0.8489], ["O", 0.6876, 0.8295, 0.6474], ["O", 0.0061, 0.1046, 0.8017], ["O", 0.595, 0.342, 0.7958], ["O", 0.7924, 0.6869, 0.7057], ["Ta", 0.194, 0.1364, 0.8069], ["O", 0.3403, 0.1487, 0.9636], ["O", 0.4617, 0.3382, 0.7347], ["O", 0.1777, 0.3675, 0.9656], ["Zn", 0.7508, 0.7618, 0.8424], ["O", 0.6824, 0.1738, 0.8539], ["O", 0.2983, 0.3089, 0.7861], ["O", 0.3385, 0.0267, 0.7534], ["O", 0.6512, 0.5316, 0.9224], ["O", 0.9661, 0.0203, 0.8954], ["Ta", 0.1607, 0.6702, 0.9358], ["O", 0.5298, 0.1159, 0.6911], ["O", 0.7415, 0.5506, 0.7568], ["O", 0.5322, 0.9174, 0.7283], ["O", 0.3029, 0.8027, 0.6959], ["O", 0.2238, 0.0181, 0.9067], ["O", 0.9489, 0.2544, 0.8405], ["O", 0.6236, 0.5784, 0.8628], ["Ta", 0.3077, 0.9055, 0.7928], ["O", 0.9875, 0.998, 0.6466], ["O", 0.1747, 0.332, 0.6446], ["O", 0.8229, 0.4469, 0.8332], ["O", 0.4557, 0.4805, 0.9633], ["Ta", 0.1634, 0.1392, 0.8905], ["O", 0.4116, 0.6253, 0.6966], ["O", 0.6388, 0.8176, 0.9663], ["Ta", 0.804, 0.5149, 0.9352], ["Ta", 0.871, 0.3338, 0.8681], ["O", 0.3703, 0.3536, 0.901], ["O", 0.4819, 0.9812, 0.6436], ["Ta", 0.8326, 0.3414, 0.6719], ["O", 0.9133, 0.881, 0.7528], ["O", 0.8444, 0.6955, 0.6471], ["O", 0.725, 0.3964, 0.701], ["O", 0.9893, 0.4849, 0.6437], ["O", 0.0134, 0.5268, 0.9641], ["O", 0.5022, 0.9954, 0.8055], ["O", 0.3157, 0.1274, 0.6468], ["Ta", 0.3762, 0.0417, 0.934], ["Ta", 0.5256, 0.8264, 0.9352], ["O", 0.7608, 0.2392, 0.799], ["Ta", 0.8348, 0.8372, 0.6762], ["Ta", 0.7319, 0.0604, 0.7288], ["O", 0.5142, 0.1852, 0.9141], ["O", 0.9539, 0.6306, 0.7961]]}, "definitions": "The barrier for holes is the channel's valence edge less the insulator's, and that for electrons is the insulator's conduction edge less the channel's. By our own rule, the glass's valence edge passes over one filled level for every 20 anions, which in oxides usually puts it 0.2 to 0.7 eV under the highest, and with nitrogen can put it further. Its conduction edge passes over up to as many empty levels that are spread over fewer than ten atoms.", "run_times": ["r²SCAN and HSE06 on the channel's crystal (8 atoms): 8 s on 16 vCPUs (Intel Xeon).", "melt, quench and vibrations of the glass with PET-MAD, 6 runs (97 atoms): 1,126 to 2,137 s each on 4 vCPUs (AMD EPYC, Intel Xeon).", "r²SCAN relaxation of the glass in the DFT code, 6 runs (97 atoms): 200 to 840 s each on 16 vCPUs (Intel Xeon).", "levels of the glass in the DFT code, once with HSE06 and twice with dielectric-dependent PBE0, 6 runs (97 atoms): 305 to 624 s each on 16 vCPUs (Intel Xeon).", "melt and quench of the insulator on the channel with PET-MAD, 10 runs (277 atoms): 1,338 to 4,144 s each on 16 vCPUs (AMD EPYC).", "r²SCAN relaxation of the stack in the DFT code, 10 runs (373 atoms): 227 to 545 s each on 16 vCPUs (Intel Xeon)."]}